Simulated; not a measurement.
{"material": "amorphous Si₀.₉Mg₀.₁O₁.₉ on GaSb", "family": "amorphous insulators on silicon, germanium and other cubic channels", "design": {"channel": "GaSb", "host": "Si", "guest": "Mg", "share": 0.1, "nitrogen": 0}, "what": "one periodic stack of amorphous Si₀.₉Mg₀.₁O₁.₉ and GaSb(001), with two interfaces", "formula": "Ga48Mg6O126Sb40Si54", "method": "A stack is periodic, with two abrupt interfaces on GaSb(001), and has no native oxide, interlayer, hydrogen or fixed charge. Both of the channel's faces end in Ga. The insulator has just enough extra anions to take the electrons of the faces' cut bonds. The insulator was melted and quenched between the faces by the learned potential PET-MAD, with every mass set to 25 u, under restraints that keep the channel whole, its back bonds free of anions, the anions apart and the film unpolarised. Then r²SCAN relaxed it for up to about eight steps at one k-point, with the channel's inner planes held, and lined up the two sides by the potentials at their atoms. The insulator's edges are medians over 6 cells of the glass alone, which PET-MAD quenched and r²SCAN relaxed. They are from PBE0 with 1/ε∞ of exact exchange, in one snapshot of PET-MAD's zero-point and 300 K vibrations. The channel's edges are HSE06's at r²SCAN's lattice, with the valence edge raised as spin–orbit coupling raises r²SCAN's. The code is our DFT code, but for the channel's lattice and spin–orbit shift and the glass's ε∞, which are VASP's.", "check_against_measurements": {"summary": "This method failed its check, against internal photoemission from one group on 12 channels and photoemission from seven groups on silicon. Between channels, a change in the insulator's conduction edge over the channel's valence edge was 0.68 eV off (root mean square), where 0.5 was allowed and predicting no change gives 0.70. A change of insulator was 0.69 eV off for electrons, against 0.64, and 0.87 for holes, against 0.92. Without silica, both were about twice as far off as predicting no change. Against internal photoemission, the conduction edges of insulators other than silica lay 0.5 eV too low on silicon, on average, and 0.5 eV too high on germanium. Barriers for holes were 0.7 eV too high on average, and Al₂O₃'s and HfO₂'s on silicon 0.9 to 2.3 eV too high. Nine of the alloy channels weren't compared, SiGe among them. The channel's gap, which the barrier for electrons subtracts, is unchecked, as are the density, the permittivity and the bonds.", "properties": {}}, "caveats": ["The potential feels no long-range field, and it sets where the ions near the interface end up, and so the interface's dipole. Melting eight pairs again in r²SCAN moved their mean barriers by up to 0.7 eV, and the standard errors leave that out.", "A stack has a gap if r²SCAN gives it over 0.3 eV at its one k-point. The others are averaged in, and the mean is unsound if they are the majority.", "By our own rule, a cell is partly crystallised if its cations' strongest Bragg peak is over half a perfect crystal's. Glassy ones have 0.15 to 0.4 of it, and some lie between.", "The hybrid's gaps of these glasses can miss those of real films by about 2 eV either way. Silica's is 9.9 eV against a measured 8.9 (Afanas'ev and Stesmans, 2000)."], "this_stack": {"electron_barrier_ev": 3.988, "hole_barrier_ev": 4.36, "r2scan_gap_at_one_k_point_ev": 0.561}, "mean_of_all_stacks": {"electron_barrier_ev": 3.523, "hole_barrier_ev": 4.829, "percent_with_a_gap": 90.0}, "partly_crystallised": false, "strongest_bragg_peak_of_the_cations": 0.195, "mean_atom_of_the_channel_faces": {"bonds_to_insulator_anions": 1.938, "bonds_to_insulator_cations": 0.062, "bonds_along_the_face": 0.0, "share_with_under_four_bonds": 0.188}, "largest_force_left_ev_angstrom": 0.068, "quench_ps": 13.8, "structure_from_learned_potential": {"lattice_angstrom": [[12.272, 0.0, 0.0], [0.0, 12.272, 0.0], [0.0, 0.0, 35.099]], "sites_fractional": [["Ga", 0.9776, 0.9901, 0.4464], ["Ga", 0.2031, 0.2893, 0.4464], ["Ga", 0.9652, 0.5007, 0.4432], ["Ga", 0.257, 0.768, 0.4338], ["Ga", 0.4352, 0.9927, 0.4383], ["Ga", 0.7847, 0.2878, 0.4441], ["Ga", 0.4834, 0.4831, 0.426], ["Ga", 0.7833, 0.8071, 0.4321], ["Sb", 0.1087, 0.3993, 0.393], ["Sb", 0.3496, 0.1396, 0.3926], ["Sb", 0.1141, 0.8824, 0.3961], ["Sb", 0.3744, 0.6335, 0.3904], ["Sb", 0.6326, 0.3653, 0.3936], ["Sb", 0.8784, 0.134, 0.3988], ["Sb", 0.6112, 0.8948, 0.399], ["Sb", 0.8648, 0.633, 0.395], ["Ga", 0.0015, 0.249, 0.3511], ["Ga", 0.2476, 0.9997, 0.3501], ["Ga", 0.9985, 0.7505, 0.3512], ["Ga", 0.2517, 0.5019, 0.3488], ["Ga", 0.4953, 0.2415, 0.3505], ["Ga", 0.7499, 0.0058, 0.353], ["Ga", 0.5094, 0.7581, 0.3505], ["Ga", 0.7466, 0.501, 0.3504], ["Sb", 0.125, 0.125, 0.3059], ["Sb", 0.375, 0.375, 0.3059], ["Sb", 0.125, 0.625, 0.3059], ["Sb", 0.375, 0.875, 0.3059], ["Sb", 0.625, 0.125, 0.3059], ["Sb", 0.875, 0.375, 0.3059], ["Sb", 0.625, 0.625, 0.3059], ["Sb", 0.875, 0.875, 0.3059], ["Ga", 0.0, 0.0, 0.2622], ["Ga", 0.25, 0.25, 0.2622], ["Ga", 0.0, 0.5, 0.2622], ["Ga", 0.25, 0.75, 0.2622], ["Ga", 0.5, 0.0, 0.2622], ["Ga", 0.75, 0.25, 0.2622], ["Ga", 0.5, 0.5, 0.2622], ["Ga", 0.75, 0.75, 0.2622], ["Sb", 0.125, 0.375, 0.2185], ["Sb", 0.375, 0.125, 0.2185], ["Sb", 0.125, 0.875, 0.2185], ["Sb", 0.375, 0.625, 0.2185], ["Sb", 0.625, 0.375, 0.2185], ["Sb", 0.875, 0.125, 0.2185], ["Sb", 0.625, 0.875, 0.2185], ["Sb", 0.875, 0.625, 0.2185], ["Ga", 0.0, 0.25, 0.1748], ["Ga", 0.25, 0.0, 0.1748], ["Ga", 0.0, 0.75, 0.1748], ["Ga", 0.25, 0.5, 0.1748], ["Ga", 0.5, 0.25, 0.1748], ["Ga", 0.75, 0.0, 0.1748], ["Ga", 0.5, 0.75, 0.1748], ["Ga", 0.75, 0.5, 0.1748], ["Sb", 0.125, 0.125, 0.1311], ["Sb", 0.375, 0.375, 0.1311], ["Sb", 0.125, 0.625, 0.1311], ["Sb", 0.375, 0.875, 0.1311], ["Sb", 0.625, 0.125, 0.1311], ["Sb", 0.875, 0.375, 0.1311], ["Sb", 0.625, 0.625, 0.1311], ["Sb", 0.875, 0.875, 0.1311], ["Ga", 0.0065, 0.9974, 0.0893], ["Ga", 0.2512, 0.2468, 0.0867], ["Ga", 0.0001, 0.5015, 0.0866], ["Ga", 0.254, 0.7414, 0.0875], ["Ga", 0.5002, 0.002, 0.0894], ["Ga", 0.744, 0.2616, 0.0872], ["Ga", 0.5085, 0.4907, 0.0861], ["Ga", 0.7531, 0.7456, 0.09], ["Sb", 0.131, 0.377, 0.0437], ["Sb", 0.3791, 0.1153, 0.0422], ["Sb", 0.131, 0.8713, 0.0445], ["Sb", 0.3738, 0.6101, 0.0433], ["Sb", 0.6104, 0.357, 0.0391], ["Sb", 0.8872, 0.1353, 0.0513], ["Sb", 0.6288, 0.8755, 0.0501], ["Sb", 0.862, 0.6196, 0.0436], ["Ga", 0.0195, 0.2351, 0.0036], ["Ga", 0.2886, 0.9541, 0.0021], ["Ga", 0.9602, 0.785, 0.012], ["Ga", 0.2922, 0.447, 0.9991], ["Ga", 0.4495, 0.2333, 0.9835], ["Ga", 0.7647, 0.0037, 0.0149], ["Ga", 0.4945, 0.7564, 0.0108], ["Ga", 0.7273, 0.4956, 0.9992], ["O", 0.8979, 0.1292, 0.8844], ["O", 0.2893, 0.4647, 0.6279], ["O", 0.4788, 0.5946, 0.7538], ["O", 0.3367, 0.881, 0.5427], ["O", 0.0748, 0.0538, 0.703], ["Si", 0.9381, 0.3503, 0.6292], ["O", 0.5968, 0.7942, 0.634], ["O", 0.1266, 0.1416, 0.9872], ["O", 0.8551, 0.8948, 0.9912], ["O", 0.6714, 0.5036, 0.7702], ["Si", 0.9032, 0.4121, 0.7113], ["O", 0.917, 0.6134, 0.7867], ["O", 0.9685, 0.5316, 0.8532], ["Si", 0.5628, 0.1748, 0.7104], ["Si", 0.4649, 0.2438, 0.6364], ["Si", 0.5896, 0.0855, 0.585], ["Si", 0.7028, 0.9166, 0.8129], ["O", 0.8541, 0.9573, 0.5373], ["Si", 0.3214, 0.9222, 0.6771], ["Si", 0.8445, 0.8515, 0.9468], ["O", 0.5419, 0.747, 0.956], ["O", 0.2494, 0.6895, 0.4807], ["Mg", 0.5057, 0.0733, 0.8974], ["Si", 0.2227, 0.4511, 0.9101], ["O", 0.8458, 0.4252, 0.9783], ["Si", 0.3556, 0.9943, 0.5609], ["Si", 0.1543, 0.6094, 0.499], ["O", 0.2427, 0.9933, 0.9539], ["O", 0.4626, 0.0724, 0.4821], ["Si", 0.0346, 0.6994, 0.57], ["Si", 0.8071, 0.039, 0.8842], ["O", 0.2665, 0.0578, 0.6711], ["Si", 0.7483, 0.3966, 0.7775], ["O", 0.028, 0.0446, 0.4956], ["O", 0.1422, 0.6575, 0.6697], ["O", 0.895, 0.3838, 0.9042], ["Mg", 0.0119, 0.2176, 0.9017], ["O", 0.3502, 0.8747, 0.4525], ["Si", 0.1474, 0.359, 0.7295], ["O", 0.4867, 0.7367, 0.6982], ["O", 0.5969, 0.9934, 0.807], ["O", 0.977, 0.9338, 0.7707], ["O", 0.4974, 0.1844, 0.8024], ["O", 0.7805, 0.8315, 0.5925], ["Si", 0.6079, 0.7633, 0.5285], ["O", 0.5256, 0.0734, 0.7388], ["Mg", 0.1592, 0.1652, 0.5195], ["Mg", 0.7221, 0.0132, 0.6779], ["O", 0.2955, 0.6549, 0.7221], ["O", 0.3822, 0.1512, 0.8796], ["O", 0.0044, 0.4315, 0.537], ["O", 0.0715, 0.7652, 0.8086], ["Si", 0.5239, 0.5455, 0.5709], ["Si", 0.9933, 0.9708, 0.6805], ["O", 0.4219, 0.4291, 0.4684], ["O", 0.9613, 0.023, 0.6398], ["O", 0.8081, 0.3655, 0.739], ["Si", 0.0271, 0.6963, 0.9238], ["Si", 0.9843, 0.4772, 0.8937], ["Si", 0.6561, 0.6745, 0.8454], ["O", 0.6657, 0.5749, 0.96], ["O", 0.4393, 0.4761, 0.5433], ["Si", 0.8753, 0.8823, 0.7465], ["O", 0.3918, 0.9947, 0.7891], ["Si", 0.6745, 0.1566, 0.9423], ["O", 0.8031, 0.507, 0.5358], ["O", 0.868, 0.4132, 0.5969], ["Mg", 0.3798, 0.7978, 0.5005], ["O", 0.7113, 0.0759, 0.975], ["O", 0.4685, 0.5736, 0.6109], ["O", 0.6645, 0.1088, 0.5482], ["O", 0.8782, 0.9566, 0.706], ["Si", 0.1857, 0.1258, 0.7065], ["Si", 0.8707, 0.5494, 0.8223], ["O", 0.2793, 0.1998, 0.4779], ["O", 0.6861, 0.0898, 0.901], ["Si", 0.2914, 0.9823, 0.76], ["O", 0.6752, 0.2986, 0.795], ["O", 0.3963, 0.8546, 0.9836], ["O", 0.7424, 0.7702, 0.5215], ["Si", 0.3026, 0.2227, 0.9027], ["O", 0.4798, 0.3717, 0.6383], ["O", 0.9834, 0.5733, 0.9261], ["O", 0.959, 0.7754, 0.9532], ["O", 0.4311, 0.5329, 0.6826], ["Si", 0.0067, 0.1202, 0.6117], ["O", 0.4178, 0.3753, 0.9902], ["Mg", 0.1974, 0.3591, 0.608], ["O", 0.5443, 0.2834, 0.7369], ["Si", 0.0751, 0.8963, 0.7973], ["O", 0.7785, 0.9775, 0.8449], ["O", 0.3612, 0.7442, 0.9193], ["Si", 0.206, 0.1179, 0.9528], ["Si", 0.5049, 0.0625, 0.7836], ["O", 0.8748, 0.3726, 0.669], ["Si", 0.8314, 0.8316, 0.5489], ["O", 0.5703, 0.651, 0.5492], ["O", 0.8449, 0.9434, 0.9155], ["O", 0.0438, 0.8513, 0.6748], ["O", 0.1914, 0.3403, 0.7707], ["O", 0.8985, 0.758, 0.7352], ["O", 0.7491, 0.7657, 0.9417], ["Si", 0.1288, 0.7743, 0.6503], ["O", 0.8727, 0.397, 0.4598], ["O", 0.7089, 0.2109, 0.4802], ["O", 0.2178, 0.4671, 0.955], ["O", 0.4693, 0.1839, 0.6773], ["O", 0.2514, 0.0999, 0.7449], ["Si", 0.2513, 0.6934, 0.9029], ["O", 0.6113, 0.4247, 0.5049], ["O", 0.1327, 0.1521, 0.6238], ["O", 0.1004, 0.2986, 0.4868], ["Si", 0.2571, 0.1112, 0.626], ["O", 0.0203, 0.0768, 0.5677], ["O", 0.4942, 0.4114, 0.7961], ["Si", 0.9532, 0.638, 0.7431], ["Si", 0.855, 0.3358, 0.9459], ["O", 0.0845, 0.6413, 0.7399], ["O", 0.1731, 0.3028, 0.5543], ["Si", 0.5466, 0.2949, 0.7827], ["Si", 0.1791, 0.6014, 0.7099], ["Si", 0.4421, 0.831, 0.939], ["O", 0.3366, 0.215, 0.6216], ["O", 0.4761, 0.0316, 0.5731], ["O", 0.7754, 0.6182, 0.8437], ["Si", 0.3877, 0.1627, 0.5015], ["O", 0.2812, 0.0088, 0.5999], ["O", 0.1279, 0.6659, 0.54], ["O", 0.6794, 0.1518, 0.6937], ["O", 0.1875, 0.4713, 0.7079], ["O", 0.7425, 0.2692, 0.9409], ["Si", 0.5469, 0.8343, 0.6752], ["O", 0.6541, 0.9972, 0.614], ["O", 0.0145, 0.3611, 0.7267], ["Si", 0.4235, 0.6288, 0.7133], ["O", 0.1541, 0.7039, 0.9353], ["O", 0.8782, 0.8854, 0.4586], ["Si", 0.6482, 0.6818, 0.9355], ["O", 0.1791, 0.2523, 0.6992], ["O", 0.9592, 0.2558, 0.9551], ["O", 0.4446, 0.9196, 0.6635], ["O", 0.1706, 0.1711, 0.9099], ["O", 0.8318, 0.4284, 0.8118], ["O", 0.1, 0.4115, 0.8954], ["O", 0.299, 0.3514, 0.8956], ["O", 0.1966, 0.4848, 0.5092], ["O", 0.9044, 0.546, 0.7151], ["O", 0.8676, 0.1614, 0.5262], ["O", 0.6285, 0.4674, 0.5779], ["Si", 0.9104, 0.4875, 0.5625], ["O", 0.6655, 0.7999, 0.8307], ["O", 0.5436, 0.1801, 0.9448], ["Si", 0.4097, 0.4864, 0.6398], ["O", 0.0611, 0.3823, 0.6296], ["O", 0.2432, 0.8423, 0.6539], ["O", 0.0878, 0.7589, 0.607], ["O", 0.2605, 0.5662, 0.8911], ["O", 0.4852, 0.9306, 0.9166], ["O", 0.3131, 0.9088, 0.7225], ["O", 0.5579, 0.193, 0.6089], ["O", 0.4528, 0.2693, 0.5172], ["O", 0.5904, 0.856, 0.5616], ["O", 0.9253, 0.2185, 0.6183], ["O", 0.5347, 0.7817, 0.4923], ["O", 0.7696, 0.901, 0.7732], ["O", 0.0712, 0.9296, 0.8437], ["O", 0.6419, 0.8944, 0.6968], ["O", 0.9517, 0.7817, 0.5489], ["Si", 0.5483, 0.5296, 0.7848], ["Si", 0.1191, 0.3828, 0.5228], ["Si", 0.6542, 0.8652, 0.6013], ["O", 0.1921, 0.9278, 0.7822], ["O", 0.5637, 0.6071, 0.8228], ["Si", 0.7396, 0.195, 0.5243], ["Si", 0.0904, 0.7993, 0.8528], ["O", 0.0031, 0.751, 0.883], ["O", 0.6214, 0.6735, 0.8909], ["O", 0.049, 0.595, 0.4718], ["O", 0.2108, 0.7665, 0.8675], ["Si", 0.9396, 0.0539, 0.5305], ["O", 0.7332, 0.3051, 0.5486], ["Si", 0.6973, 0.4283, 0.5412], ["O", 0.3182, 0.1984, 0.9508], ["O", 0.312, 0.1021, 0.5357], ["O", 0.9606, 0.5964, 0.5817], ["Si", 0.4799, 0.3985, 0.5085]]}, "structure_after_r2scan": {"lattice_angstrom": [[12.272, 0.0, 0.0], [0.0, 12.272, 0.0], [0.0, 0.0, 35.099]], "sites_fractional": [["Ga", 0.9823, 0.9877, 0.4427], ["Ga", 0.2044, 0.2903, 0.4445], ["Ga", 0.9637, 0.5017, 0.4408], ["Ga", 0.2602, 0.7654, 0.4311], ["Ga", 0.4335, 0.9926, 0.4364], ["Ga", 0.7829, 0.2872, 0.4411], ["Ga", 0.4866, 0.4856, 0.4256], ["Ga", 0.7796, 0.8066, 0.4301], ["Sb", 0.1093, 0.4015, 0.3921], ["Sb", 0.3459, 0.1398, 0.3911], ["Sb", 0.1163, 0.8798, 0.3946], ["Sb", 0.3773, 0.6327, 0.389], ["Sb", 0.632, 0.367, 0.3923], ["Sb", 0.881, 0.1347, 0.398], ["Sb", 0.6104, 0.8985, 0.3983], ["Sb", 0.8616, 0.6347, 0.394], ["Ga", 0.003, 0.2499, 0.3508], ["Ga", 0.2463, 0.9983, 0.3489], ["Ga", 0.9973, 0.7491, 0.3506], ["Ga", 0.2525, 0.5022, 0.3482], ["Ga", 0.4949, 0.2429, 0.3503], ["Ga", 0.7522, 0.0077, 0.3528], ["Ga", 0.5117, 0.7599, 0.35], ["Ga", 0.7467, 0.5016, 0.3495], ["Sb", 0.125, 0.125, 0.3059], ["Sb", 0.375, 0.375, 0.3059], ["Sb", 0.125, 0.625, 0.3059], ["Sb", 0.375, 0.875, 0.3059], ["Sb", 0.625, 0.125, 0.3059], ["Sb", 0.875, 0.375, 0.3059], ["Sb", 0.625, 0.625, 0.3059], ["Sb", 0.875, 0.875, 0.3059], ["Ga", 0.0, 0.0, 0.2622], ["Ga", 0.25, 0.25, 0.2622], ["Ga", 0.0, 0.5, 0.2622], ["Ga", 0.25, 0.75, 0.2622], ["Ga", 0.5, 0.0, 0.2622], ["Ga", 0.75, 0.25, 0.2622], ["Ga", 0.5, 0.5, 0.2622], ["Ga", 0.75, 0.75, 0.2622], ["Sb", 0.125, 0.375, 0.2185], ["Sb", 0.375, 0.125, 0.2185], ["Sb", 0.125, 0.875, 0.2185], ["Sb", 0.375, 0.625, 0.2185], ["Sb", 0.625, 0.375, 0.2185], ["Sb", 0.875, 0.125, 0.2185], ["Sb", 0.625, 0.875, 0.2185], ["Sb", 0.875, 0.625, 0.2185], ["Ga", 0.0, 0.25, 0.1748], ["Ga", 0.25, 0.0, 0.1748], ["Ga", 0.0, 0.75, 0.1748], ["Ga", 0.25, 0.5, 0.1748], ["Ga", 0.5, 0.25, 0.1748], ["Ga", 0.75, 0.0, 0.1748], ["Ga", 0.5, 0.75, 0.1748], ["Ga", 0.75, 0.5, 0.1748], ["Sb", 0.125, 0.125, 0.1311], ["Sb", 0.375, 0.375, 0.1311], ["Sb", 0.125, 0.625, 0.1311], ["Sb", 0.375, 0.875, 0.1311], ["Sb", 0.625, 0.125, 0.1311], ["Sb", 0.875, 0.375, 0.1311], ["Sb", 0.625, 0.625, 0.1311], ["Sb", 0.875, 0.875, 0.1311], ["Ga", 0.0051, 0.9994, 0.0886], ["Ga", 0.2502, 0.2456, 0.0857], ["Ga", 0.0009, 0.5007, 0.0861], ["Ga", 0.2526, 0.7411, 0.0868], ["Ga", 0.4987, 0.0025, 0.0886], ["Ga", 0.7423, 0.2627, 0.0869], ["Ga", 0.5064, 0.4915, 0.0858], ["Ga", 0.7521, 0.7456, 0.0896], ["Sb", 0.1289, 0.374, 0.0415], ["Sb", 0.3761, 0.1124, 0.0395], ["Sb", 0.1274, 0.8702, 0.043], ["Sb", 0.371, 0.607, 0.0413], ["Sb", 0.6079, 0.3577, 0.038], ["Sb", 0.8836, 0.1361, 0.0494], ["Sb", 0.6256, 0.8735, 0.0486], ["Sb", 0.8599, 0.6181, 0.0423], ["Ga", 0.0149, 0.2334, 0.0006], ["Ga", 0.2823, 0.9509, 0.9994], ["Ga", 0.956, 0.7841, 0.0109], ["Ga", 0.2901, 0.4441, 0.9963], ["Ga", 0.4448, 0.2306, 0.9805], ["Ga", 0.7603, 0.0028, 0.0139], ["Ga", 0.4902, 0.7551, 0.0091], ["Ga", 0.7258, 0.4969, 0.9976], ["O", 0.8914, 0.1262, 0.8805], ["O", 0.2955, 0.4588, 0.624], ["O", 0.479, 0.5917, 0.7513], ["O", 0.3358, 0.8783, 0.538], ["O", 0.0743, 0.0441, 0.6992], ["Si", 0.9432, 0.341, 0.6274], ["O", 0.5971, 0.7879, 0.63], ["O", 0.1201, 0.1389, 0.9835], ["O", 0.8528, 0.8943, 0.99], ["O", 0.6685, 0.4957, 0.7663], ["Si", 0.9072, 0.401, 0.71], ["O", 0.9196, 0.6004, 0.7837], ["O", 0.9623, 0.5245, 0.8519], ["Si", 0.5607, 0.1668, 0.7078], ["Si", 0.4668, 0.2347, 0.6332], ["Si", 0.5914, 0.0798, 0.5802], ["Si", 0.702, 0.9105, 0.8102], ["O", 0.8581, 0.9483, 0.533], ["Si", 0.3226, 0.9153, 0.6743], ["Si", 0.8391, 0.8521, 0.9459], ["O", 0.5348, 0.74, 0.9534], ["O", 0.2504, 0.6851, 0.4774], ["Mg", 0.4951, 0.0645, 0.8967], ["Si", 0.2106, 0.4428, 0.9082], ["O", 0.8377, 0.4159, 0.9773], ["Si", 0.3573, 0.9901, 0.557], ["Si", 0.1549, 0.6059, 0.4959], ["O", 0.2368, 0.9881, 0.9509], ["O", 0.4627, 0.0732, 0.4795], ["Si", 0.0374, 0.694, 0.5673], ["Si", 0.803, 0.0337, 0.882], ["O", 0.2673, 0.0497, 0.6682], ["Si", 0.7455, 0.3894, 0.7748], ["O", 0.0342, 0.0368, 0.4921], ["O", 0.1431, 0.6495, 0.6655], ["O", 0.8788, 0.3821, 0.9025], ["Mg", 0.0065, 0.2135, 0.8987], ["O", 0.355, 0.8702, 0.4499], ["Si", 0.1524, 0.3495, 0.7261], ["O", 0.4836, 0.7264, 0.6929], ["O", 0.598, 0.9882, 0.8027], ["O", 0.9813, 0.9214, 0.7661], ["O", 0.4934, 0.1779, 0.7987], ["O", 0.7795, 0.824, 0.588], ["Si", 0.6118, 0.7485, 0.526], ["O", 0.522, 0.0654, 0.7356], ["Mg", 0.1589, 0.1616, 0.517], ["Mg", 0.7245, 0.0037, 0.6817], ["O", 0.2943, 0.6458, 0.7183], ["O", 0.3772, 0.1468, 0.8764], ["O", 0.0049, 0.4283, 0.5342], ["O", 0.069, 0.7547, 0.8067], ["Si", 0.5339, 0.5357, 0.5709], ["Si", 0.9927, 0.9613, 0.6772], ["O", 0.4262, 0.4282, 0.4675], ["O", 0.9642, 0.0126, 0.6358], ["O", 0.8096, 0.3572, 0.7371], ["Si", 0.0174, 0.6923, 0.922], ["Si", 0.9721, 0.4715, 0.8931], ["Si", 0.6543, 0.67, 0.8427], ["O", 0.6689, 0.5737, 0.9567], ["O", 0.4461, 0.475, 0.5421], ["Si", 0.8762, 0.8718, 0.7439], ["O", 0.3906, 0.9871, 0.7864], ["Si", 0.6682, 0.1467, 0.9399], ["O", 0.8057, 0.5044, 0.5354], ["O", 0.873, 0.407, 0.5958], ["Mg", 0.3815, 0.7885, 0.4979], ["O", 0.7056, 0.0633, 0.9716], ["O", 0.4787, 0.5643, 0.6107], ["O", 0.6689, 0.1055, 0.5443], ["O", 0.8776, 0.9464, 0.7029], ["Si", 0.1841, 0.1176, 0.7037], ["Si", 0.8685, 0.5423, 0.82], ["O", 0.2818, 0.2014, 0.4756], ["O", 0.6809, 0.0814, 0.8983], ["Si", 0.2906, 0.9728, 0.7574], ["O", 0.6706, 0.291, 0.7906], ["O", 0.3895, 0.8489, 0.981], ["O", 0.7446, 0.7647, 0.5166], ["Si", 0.2951, 0.2165, 0.8994], ["O", 0.4832, 0.362, 0.6365], ["O", 0.9718, 0.5699, 0.9243], ["O", 0.9499, 0.7711, 0.9513], ["O", 0.4324, 0.5207, 0.6815], ["Si", 0.0086, 0.1113, 0.6083], ["O", 0.4127, 0.3732, 0.9827], ["Mg", 0.2021, 0.3531, 0.6049], ["O", 0.5381, 0.2763, 0.7332], ["Si", 0.0761, 0.8846, 0.7943], ["O", 0.7759, 0.9685, 0.8429], ["O", 0.3531, 0.7295, 0.9184], ["Si", 0.2006, 0.1129, 0.9498], ["Si", 0.5028, 0.0556, 0.7808], ["O", 0.8809, 0.3595, 0.6676], ["Si", 0.8327, 0.8236, 0.5451], ["O", 0.5905, 0.6381, 0.5503], ["O", 0.8457, 0.9413, 0.9135], ["O", 0.0417, 0.8413, 0.6716], ["O", 0.209, 0.3265, 0.7642], ["O", 0.8944, 0.7468, 0.7325], ["O", 0.7384, 0.7729, 0.9402], ["Si", 0.1293, 0.7676, 0.6473], ["O", 0.8702, 0.3975, 0.4561], ["O", 0.7054, 0.2083, 0.4762], ["O", 0.2096, 0.4602, 0.953], ["O", 0.4716, 0.1712, 0.6732], ["O", 0.2474, 0.0891, 0.742], ["Si", 0.2412, 0.6847, 0.9016], ["O", 0.6165, 0.4189, 0.5035], ["O", 0.1354, 0.1402, 0.6192], ["O", 0.0988, 0.2936, 0.4841], ["Si", 0.2601, 0.1029, 0.6233], ["O", 0.0195, 0.0727, 0.5636], ["O", 0.4911, 0.4057, 0.7923], ["Si", 0.953, 0.6282, 0.7403], ["Si", 0.8456, 0.3288, 0.9443], ["O", 0.0836, 0.6364, 0.7357], ["O", 0.1752, 0.3002, 0.5511], ["Si", 0.5415, 0.2884, 0.7791], ["Si", 0.1775, 0.5932, 0.706], ["Si", 0.4326, 0.8208, 0.9367], ["O", 0.3378, 0.2081, 0.6186], ["O", 0.4801, 0.0274, 0.5654], ["O", 0.7741, 0.616, 0.8394], ["Si", 0.3882, 0.1622, 0.4998], ["O", 0.2902, 0.0017, 0.5975], ["O", 0.1308, 0.6605, 0.5374], ["O", 0.6796, 0.1447, 0.6928], ["O", 0.1825, 0.4637, 0.703], ["O", 0.7345, 0.26, 0.9391], ["Si", 0.5457, 0.8251, 0.6712], ["O", 0.6522, 0.9897, 0.6084], ["O", 0.0179, 0.3515, 0.7263], ["Si", 0.4226, 0.6206, 0.7107], ["O", 0.1441, 0.6982, 0.9337], ["O", 0.8803, 0.8852, 0.453], ["Si", 0.6447, 0.6815, 0.9334], ["O", 0.1762, 0.2425, 0.6938], ["O", 0.9521, 0.2508, 0.9518], ["O", 0.4447, 0.9116, 0.6594], ["O", 0.1648, 0.1629, 0.9065], ["O", 0.8262, 0.4221, 0.8095], ["O", 0.0858, 0.402, 0.8955], ["O", 0.2868, 0.3452, 0.8921], ["O", 0.1955, 0.4799, 0.5044], ["O", 0.9066, 0.5352, 0.7121], ["O", 0.8696, 0.1502, 0.5178], ["O", 0.6326, 0.4495, 0.5768], ["Si", 0.914, 0.4825, 0.5616], ["O", 0.6611, 0.7933, 0.8261], ["O", 0.537, 0.1693, 0.9421], ["Si", 0.4144, 0.4771, 0.6383], ["O", 0.0661, 0.3726, 0.627], ["O", 0.2423, 0.837, 0.6513], ["O", 0.0904, 0.7573, 0.6036], ["O", 0.243, 0.5583, 0.8882], ["O", 0.4722, 0.9185, 0.9123], ["O", 0.3173, 0.9016, 0.7196], ["O", 0.5571, 0.1863, 0.6043], ["O", 0.4541, 0.2677, 0.516], ["O", 0.5894, 0.8455, 0.5571], ["O", 0.9286, 0.2104, 0.6152], ["O", 0.5337, 0.7546, 0.4905], ["O", 0.7717, 0.8957, 0.7706], ["O", 0.0691, 0.9221, 0.8399], ["O", 0.6397, 0.8828, 0.6941], ["O", 0.9522, 0.7713, 0.5452], ["Si", 0.5468, 0.5237, 0.7822], ["Si", 0.119, 0.3789, 0.5198], ["Si", 0.6533, 0.8583, 0.5969], ["O", 0.1934, 0.9118, 0.7784], ["O", 0.5635, 0.5992, 0.8204], ["Si", 0.7433, 0.1891, 0.5194], ["Si", 0.0852, 0.7923, 0.8509], ["O", 0.9961, 0.7462, 0.8808], ["O", 0.6224, 0.6718, 0.8882], ["O", 0.0489, 0.5959, 0.4688], ["O", 0.2049, 0.7612, 0.8664], ["Si", 0.9424, 0.0454, 0.526], ["O", 0.7489, 0.2992, 0.5438], ["Si", 0.7037, 0.4203, 0.5396], ["O", 0.3125, 0.1928, 0.9473], ["O", 0.3106, 0.0992, 0.5329], ["O", 0.9666, 0.5904, 0.5805], ["Si", 0.4845, 0.396, 0.5074]]}, "definitions": "The barrier for holes is the channel's valence edge less the insulator's, and that for electrons is the insulator's conduction edge less the channel's. By our own rule, the glass's valence edge passes over one filled level for every 20 anions, which in oxides usually puts it 0.2 to 0.7 eV under the highest, and with nitrogen can put it further. Its conduction edge passes over up to as many empty levels that are spread over fewer than ten atoms.", "run_times": ["r²SCAN and HSE06 on the channel's crystal in our DFT code (8 atoms): 64 s on 16 vCPUs (AMD EPYC).", "melt, quench and vibrations of the glass with PET-MAD, 6 runs (116 atoms): 1,085 to 1,237 s each on 4 vCPUs (Intel Xeon).", "r²SCAN relaxation of the glass in our DFT code, 6 runs (116 atoms): 180 to 485 s each on 16 vCPUs (AMD EPYC, Intel Xeon).", "levels of the glass in our DFT code, once with HSE06 and twice with dielectric-dependent PBE0, 6 runs (116 atoms): 208 to 313 s each on 16 vCPUs (AMD EPYC).", "melt and quench of the insulator on the channel with PET-MAD, 10 runs (274 atoms): 1,250 to 1,542 s each on 16 vCPUs (AMD EPYC).", "r²SCAN relaxation of the stack in our DFT code, 10 runs (274 atoms): 437 to 1,394 s each on 16 vCPUs (Intel Xeon)."]}